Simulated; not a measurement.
{"material": "amorphous Ta₇₃Ti₁₉Zr₈ oxide", "family": "amorphous high-κ oxides", "design": {"base": "Ta", "second": "Ti", "second_percent": 19, "third": "Zr", "third_percent": 8, "fourth": null, "fourth_percent": 0, "nitrogen": 0}, "nominal_atomic_percent": {"O": 70.28, "Ta": 21.69, "Ti": 5.65, "Zr": 2.38}, "method": "One cell of this glass, which learned potentials quenched from the melt and DFT then relaxed. One cell's values scatter about the glass's. Springs kept the hot anions from pairing. So fast a quench leaves more disorder than a real glass has, and the composition may really crystallise or unmix. VASP then calculated the cells in r²SCAN+rVV10 at one k-point, without spin. A cell counts as relaxed if no force is over 0.15 eV/Å. A learned potential proposes how the ions follow a strain or a field, and directions in which it slides are pinned. That can leave one cell's modulus a fifth too high. The moduli are Voigt's averages, an upper bound. Neighbours are counted within 1.32 times the cation's usual distance to its three nearest anions, and their means are over the cations. The mean bond length averages each kind of bond's median. The formation energy is from the elements' crystals and molecules, whose runs had their own cutoff and k-meshes, with no correction. The electrons' responses are plain r²SCAN's. The spectrum is of independent electrons on a finer mesh, with the empty bands raised by HSE06's shift. Tauc's line is fitted where α is 30,000 to 200,000 per cm, and no gap is given where it ends well below the cells' lowest transitions. The index is at 633 nm, from ε∞ in a finite field, with that spectrum's dispersion.", "check_against_measurements": {"summary": "Against measurements on dense films and bulk glasses of oxides and oxynitrides, this method's mean error, and its root-mean-square error in a change, were: density 1% low and 5% (45 cases); Young's modulus 18% low and 21% (29 cases); index 1% high and 3% (34 cases); dielectric constant κ 3% low and 37% (76 cases); Tauc gap 13% low and 23% (31 cases, and 1 with no value). Over amorphous materials of all sorts, they were 1% high and 2% for 50 bond lengths, and 1% high and 13% for 53 coordination numbers. No formation energy or thermal conductivity was compared.", "properties": {"density": {"bar": "met", "least_change_taken_as_resolved": "12%"}, "Young's modulus": {"bar": "missed, with an error in a change of 21% (23% among films), against a bar of 11% and 64% for predicting no change", "least_change_taken_as_resolved": "26%"}, "refractive index": {"bar": "missed, with an error in a change of 4.1% among films, against a bar of 3.5% and 19% for predicting no change", "least_change_taken_as_resolved": "7%"}, "dielectric constant κ": {"bar": "missed, with an error in a change of 37% (45% among films), against a bar of 15% and 90% for predicting no change", "least_change_taken_as_resolved": "57%"}, "Tauc gap": {"bar": "missed, with an error in a change of 23%, against a bar of 9% and 39% for predicting no change", "least_change_taken_as_resolved": "26%"}, "mean bond length": {"bar": "missed, with an error in a change of 2.7% among films, against a bar of 2% and 22% for predicting no change", "least_change_taken_as_resolved": "4%"}, "mean coordination number": {"bar": "missed, with an error in a change of 13% (15% among films), against a bar of 10% and 69% for predicting no change", "least_change_taken_as_resolved": "17%"}}}, "atoms_in_the_cell": {"O": 71, "Ta": 22, "Ti": 6, "Zr": 2}, "density_g_per_cm3": 7.027, "youngs_modulus_gpa": 111.44, "mean_coordination": 5.833, "mean_bond_length_angstrom": 1.984, "formation_energy_ev_per_atom": -3.116, "bulk_modulus_gpa": 94.167, "shear_modulus_gpa": 42.771, "failures": [], "structure_from_the_learned_potential": {"cubic_cell_side_angstrom": 11.044, "positions_angstrom": {"O": [[5.089, 7.601, 5.458], [0.5, 5.882, 8.422], [1.744, 0.143, 0.06], [10.99, 8.124, 4.303], [8.357, 11.037, 9.905], [4.44, 3.931, 2.368], [1.489, 0.698, 8.775], [8.881, 5.475, 6.947], [4.926, 2.144, 6.627], [1.63, 1.461, 2.986], [1.399, 7.909, 10.331], [9.637, 3.64, 2.212], [7.824, 0.656, 7.29], [0.462, 0.815, 6.252], [10.514, 1.405, 1.25], [10.524, 9.685, 10.541], [2.74, 5.481, 6.898], [10.662, 6.295, 2.57], [5.569, 10.448, 10.184], [3.55, 0.023, 5.462], [4.239, 4.244, 5.117], [7.922, 0.97, 2.734], [0.318, 9.604, 8.003], [8.585, 2.58, 5.399], [5.52, 0.327, 1.754], [7.547, 8.075, 6.005], [6.516, 7.989, 10.215], [5.748, 8.908, 3.175], [0.345, 5.511, 5.011], [4.628, 5.873, 10.832], [0.527, 2.715, 9.754], [3.01, 9.717, 8.921], [7.655, 9.734, 1.054], [5.713, 9.762, 7.6], [9.498, 7.251, 9.441], [10.266, 7.542, 6.769], [1.77, 5.486, 10.622], [9.185, 7.531, 1.09], [5.146, 4.49, 7.796], [7.577, 3.134, 7.967], [2.735, 6.665, 4.553], [9.349, 10.312, 5.878], [10.43, 9.778, 2.235], [1.03, 10.527, 4.306], [3.681, 1.941, 0.856], [2.522, 3.117, 8.436], [7.505, 5.543, 0.482], [2.212, 2.48, 6.09], [1.886, 4.3, 3.044], [8.219, 9.085, 8.255], [3.956, 1.374, 9.598], [7.105, 6.147, 8.505], [8.273, 6.645, 3.353], [9.137, 2.739, 10.375], [10.038, 1.346, 4.01], [4.289, 7.462, 8.101], [5.697, 6.227, 3.288], [6.718, 4.99, 5.436], [6.443, 10.838, 5.032], [8.167, 9.069, 3.648], [7.471, 4.249, 2.864], [3.731, 1.882, 3.892], [2.145, 8.506, 6.358], [3.934, 8.412, 10.905], [6.623, 2.044, 10.281], [10.972, 3.681, 7.001], [10.26, 5.095, 0.242], [1.556, 3.005, 0.845], [6.309, 2.488, 4.113], [2.403, 6.88, 1.933], [9.96, 1.589, 7.985]], "Ta": [[1.121, 9.871, 9.631], [6.593, 7.618, 4.231], [7.288, 9.933, 6.684], [8.328, 2.587, 3.551], [3.44, 7.208, 6.312], [5.573, 4.41, 3.787], [1.405, 6.011, 3.438], [5.245, 1.029, 10.957], [2.267, 1.794, 10.394], [10.641, 3.147, 0.387], [0.021, 0.44, 2.762], [6.897, 10.358, 2.539], [8.847, 5.51, 1.812], [10.761, 5.514, 6.732], [9.72, 8.148, 2.917], [4.655, 9.006, 9.2], [6.974, 4.683, 7.249], [8.231, 1.629, 9.137], [0.895, 2.163, 7.683], [3.601, 3.778, 6.937], [2.987, 6.82, 0.188], [5.079, 1.189, 5.101]], "Ti": [[2.145, 0.962, 4.851], [2.929, 2.859, 2.343], [6.342, 6.259, 10.285], [8.722, 7.378, 7.764], [0.236, 6.366, 10.097], [9.508, 1.071, 6.2]], "Zr": [[8.66, 9.034, 10.432], [0.293, 9.357, 5.973]]}}, "structure_relaxed_by_dft": {"cubic_cell_side_angstrom": 10.97, "positions_angstrom": {"O": [[5.076, 7.503, 5.488], [0.554, 5.924, 8.409], [1.696, 0.153, 0.08], [0.116, 7.951, 4.178], [8.32, 0.02, 9.843], [4.407, 3.908, 2.298], [1.498, 0.664, 8.697], [8.88, 5.443, 6.884], [4.9, 2.12, 6.634], [1.582, 1.512, 2.981], [1.41, 7.889, 10.287], [9.565, 3.594, 2.19], [7.725, 0.67, 7.212], [0.455, 0.828, 6.164], [10.4, 1.377, 1.211], [10.435, 9.596, 10.484], [2.66, 5.429, 6.891], [10.573, 6.194, 2.491], [5.648, 10.362, 10.117], [3.515, 0.022, 5.459], [4.237, 4.239, 5.107], [7.811, 0.952, 2.713], [0.282, 9.546, 7.929], [8.592, 2.632, 5.362], [5.412, 0.258, 1.788], [7.534, 7.989, 5.99], [6.439, 7.897, 10.129], [5.678, 8.783, 3.231], [0.348, 5.37, 4.962], [4.54, 5.83, 10.769], [0.544, 2.691, 9.672], [2.981, 9.612, 8.889], [7.566, 9.635, 1.085], [5.636, 9.697, 7.52], [9.428, 7.218, 9.363], [10.236, 7.495, 6.661], [1.701, 5.481, 10.686], [9.106, 7.458, 1.065], [5.152, 4.54, 7.714], [7.514, 3.153, 7.873], [2.728, 6.623, 4.589], [9.279, 10.221, 5.828], [10.355, 9.662, 2.199], [1.039, 10.442, 4.245], [3.672, 1.959, 0.831], [2.575, 3.05, 8.438], [7.398, 5.489, 0.41], [2.199, 2.485, 6.068], [1.9, 4.361, 2.994], [8.15, 9.048, 8.199], [3.961, 1.247, 9.528], [7.089, 6.16, 8.372], [8.249, 6.528, 3.342], [9.078, 2.758, 10.244], [9.927, 1.263, 3.958], [4.282, 7.355, 8.141], [5.626, 6.192, 3.159], [6.689, 5.181, 5.303], [6.411, 10.761, 4.939], [8.115, 8.929, 3.646], [7.382, 4.193, 2.775], [3.705, 1.886, 3.873], [2.159, 8.475, 6.358], [3.95, 8.415, 10.914], [6.577, 2.067, 10.239], [10.904, 3.679, 7.062], [10.123, 5.046, 0.206], [1.541, 2.998, 0.834], [6.281, 2.51, 4.146], [2.38, 6.991, 1.992], [9.89, 1.54, 7.915]], "Ta": [[1.102, 9.821, 9.568], [6.572, 7.461, 4.237], [7.233, 9.859, 6.624], [8.275, 2.561, 3.506], [3.433, 7.147, 6.336], [5.52, 4.389, 3.712], [1.371, 6.082, 3.444], [5.234, 0.999, 10.92], [2.293, 1.79, 10.311], [10.563, 3.111, 0.366], [0.023, 0.398, 2.708], [6.799, 10.234, 2.596], [8.741, 5.434, 1.746], [10.772, 5.503, 6.703], [9.668, 8.023, 2.878], [4.657, 8.948, 9.172], [6.982, 4.719, 7.11], [8.138, 1.645, 9.042], [0.895, 2.143, 7.639], [3.608, 3.754, 6.916], [2.947, 6.85, 0.245], [5.037, 1.185, 5.083]], "Ti": [[2.126, 0.968, 4.813], [2.851, 2.895, 2.323], [6.224, 6.166, 10.146], [8.666, 7.341, 7.699], [0.213, 6.359, 10.078], [9.447, 1.066, 6.128]], "Zr": [[8.555, 9.003, 10.373], [0.309, 9.261, 5.929]]}}, "run_times": ["melt and quench on the learned potential PET-MAD-S 1.6 (with VASP's single points, to correct its pressure), 6 runs (101 atoms): 7,822 to 9,617 s each on 4 vCPUs (AMD EPYC).", "r²SCAN+rVV10 relaxation in VASP, 6 runs (101 atoms): 589 to 2,087 s each on 16 vCPUs (AMD EPYC, Intel Xeon).", "r²SCAN response to a field in VASP, 4 runs (101 atoms): 1,432 to 3,598 s each on 16 vCPUs (AMD EPYC, Intel Xeon).", "r²SCAN+rVV10 force constants in VASP, 4 runs (101 atoms): 653 to 1,995 s each on 16 vCPUs (AMD EPYC, Intel Xeon).", "r²SCAN+rVV10 elastic constants in VASP, 6 runs (101 atoms): 1,262 to 1,666 s each on 16 vCPUs (AMD EPYC, Intel Xeon).", "HSE06 levels in VASP, 4 runs (101 atoms): 252 to 424 s each on 16 vCPUs (AMD EPYC, Intel Xeon).", "r²SCAN optical spectrum in VASP, 4 runs (101 atoms): 786 to 1,135 s each on 16 vCPUs (AMD EPYC)."]}